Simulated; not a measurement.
{"subject": "A step of wet etching: the Si–Si bond of SiH(SiH₃)₂–SiH₃, attacked in water by Cl₂, as an oxidant, with 3 further water molecules", "context": "The cluster is a free molecule that stands for one site of silicon, with no lattice to hold it. The etchant is met in HCl with an oxidant. Clusters and etchants are crossed systematically, so this needn't be a workable etch, and one step's rate isn't a film's etch rate.", "cluster_smiles": "[SiH3][SiH:1]([SiH3])[SiH3:2]", "etchant_smiles": "[Cl:3][Cl:4]", "numbered_atoms": "1 is the centre, 2 leaves it, and 3 or an atom like it attacks, and parts from 4. Protons on N, O, S and halogens are free to move, so the names are of the starting forms.", "total_charge": 0, "method": {"search": "A learned potential (OrbMol-v2), with a correction for the solvent that we fitted to DFT, searched at random for the complexes, intermediates and saddles, with protons passing directly or by way of the other molecules. It kept only paths on which the named etchant breaks the named bond, though a water may bind the centre too, and which leave the cluster's other bonds whole. So an attack by another of the molecules, on another bond or on a capping group may be faster. Most of that search ran on a quicker network that we taught to copy the potential, which then refined the lowest. All structures are closed shells, so no path by way of radicals, or of the solid's own electrons and holes, was searched.", "structures_and_vibrations": "B3LYP-D4 in PySCF, in a C-PCM continuum of water with SMD's radii (but at least 2 Å for metals), then converged the lowest candidates, followed each saddle downhill to both its ends by relaxations in short steps, and gave the vibrations, by differences of its forces. Its basis is def2-SVP on H to F, and def2-TZVP on heavier atoms without the main groups' f functions, with diffuse functions on N, chalcogens and halogens. Every structure, vibration and energy here is from DFT or beyond. ", "energies": "Final energies are single points by PySCF, in the def2-TZVPD basis with density fitting, in SMD's continuum of water at 25 °C, with SMD18's radii for Br and I and at least 2 Å for each metal. Elements past Kr have def2's scalar-relativistic core potentials, and there is no other relativity, no spin–orbit coupling and no counterpoise correction. The second continuum is C-PCM, with 1.2 times the van der Waals radii (1.32 Å for H, and at least 2.4 Å for metals) and no surface tensions. The values in a vacuum are on the same structures. There most ions with two or more negative charges don't bind their last electrons, which only the basis holds in. CCSD(T) is a composite estimate of its basis limit in a vacuum, with ωB97M-V's solvation energy added: Hartree–Fock in quadruple zeta, MP2's correlation extrapolated from triple and quadruple zeta (both by PySCF), and Psi4's DLPNO-CCSD(T) less its local MP2 in triple zeta, with its normal cut-offs, but for a tight one on pairs and looser ones on triples. The bases are jun-cc-pV(n+d)Z for H, B to F and Al to Cl, cc-pwCVnZ for the d block, and aug-cc-pwCVnZ less its highest diffuse shell for the heavier p block, with core potentials from Cu on. The d block's outer cores and the heavier p block's d shells are correlated, and other cores are frozen. On 14 small reactions of ours, the local approximation was 0.014 eV (0.6% of their mean size) from canonical CCSD(T) on average, and at most 0.04 eV (3%), and bound every complex a little too weakly.", "charges_and_bond_orders": "Charges, Wiberg's bond orders (both in intrinsic atomic orbitals) and frontier levels are ωB97M-V's in SMD. Atoms are numbered by their lines in that point's own structure, and angles are in degrees.", "free_energies": "A free energy adds to each method's energy the zero-point and thermal terms of a rigid rotor and harmonic oscillator, with Grimme's free-rotor entropy for soft modes, at 1 mol/L. Each state is the lowest arrangement that was found for it, with no symmetry number or entropy of conformers, so values are for one bond. Changes of conformer and of hydrogen bonds, the moves of protons away from an intermediate's centre or within the reactants' and products' complexes, and a metal's uptake of water are all taken to be fast.", "barriers_and_rates": "The barrier is the largest rise in free energy along the path, from the separate reactants, their complex, or any intermediate that is reached before that rise's top. B3LYP-D4, with estimated thermal terms, judges which minima off the path are so reached. But where such a minimum seemed deep enough to raise the barrier, and its way in lay within about 30 kJ/mol of that top, ωB97M-V at 25 °C settles it for all methods. Every method's barrier is along the path that is lowest by ωB97M-V, which needn't be its own lowest. Rates are Eyring's, with no tunnelling or recrossing. The continuum is that of pure water at 25 °C at every temperature, which is a rough stand-in for a hot or concentrated bath, and its own entropy is counted in the energy. Bringing molecules together costs a gas's entropy here, so a barrier from the separate reactants probably grows too fast with temperature, by roughly 15 kJ/mol in 100 K, and these rates give no reliable activation energy."}, "known_errors": "These calculations missed their check against measurements, in every method. On 31 measured rates of molecules in water, ωB97M-V's barriers are 13 kJ/mol (17%) off on average, which is over a hundredfold in rate. It orders 49 of 53 clearly different pairs of molecules' rates rightly, but its differences are about as far off as the measured ones are large. Against 19 etch rates of Si, Ge and their compounds, each taken as one site's barrier, it's 27 kJ/mol (30%) off, and orders only 16 of 21 clear pairs rightly, so it doesn't predict selectivities. Its 22 activation energies are 30 kJ/mol (51%) too low on average. No molecule tested an oxidation, fluoride's attack on Si, or any bond of Si or Ge but Si–O, and nothing tested HfO₂, ZrO₂, a low-k film or any III–V compound but AlN. For Si–Si and Si–H bonds, ωB97M-V's barriers are 4 kJ/mol (5%) off on average against five etch rates of silicon, in baths with no oxidant. The products' complex is the lowest oxidised form that was found, which may lie further steps beyond the last saddle. In our own tests, three new searches in place of the one, with an earlier and less thorough way of following them up, moved 102 barriers by 4 kJ/mol (6%) on average, 13 of them by over 10, and by at most 26. Converging and vibrating the structures again in a triple-zeta basis on every atom moved 21 smaller cases' barriers by 1.2 kJ/mol (1.4%) on average, and by at most 4. The forces leave out the grid's response. Adding it, on a finer grid, moved 34 structures' free energies by 0.3 kJ/mol on average (0.4% of a typical barrier), and by at most 3.", "separate_reactants": {"about": "The zero of every level is the cluster alone at 1 mol/L, and the etchant together with its waters at 1 mol/L, each in the continuum.", "cluster": {"centre": "Si2", "centre's_charge": -0.0, "centre's_neighbours": [{"atoms": "Si2–Si4", "group": "SiH₃, which leaves", "length_ang": 2.346, "bond_order": 1.0, "charge": 0.41}, {"atoms": "Si2–Si1", "group": "SiH₃", "length_ang": 2.346, "bond_order": 1.0, "charge": 0.41, "angle_from_the_leaving_atom": 110}, {"atoms": "Si2–Si3", "group": "SiH₃", "length_ang": 2.346, "bond_order": 1.0, "charge": 0.41, "angle_from_the_leaving_atom": 110}, {"atoms": "Si2–H8", "group": "H", "length_ang": 1.491, "bond_order": 0.96, "charge": -0.09, "angle_from_the_leaving_atom": 109}], "highest_filled_eV": -9.767, "lowest_empty_eV": 1.078}, "etchant_with_its_waters": {"molecules": "Cl₂ + 3 H₂O", "highest_filled_eV": -10.722, "imaginary_modes_counted_as_real_per_cm": ["30i"]}}, "mechanism": "oxidation in one step", "lowest_path_found": [{"point": "the reactants' complex", "molecules": "Si₄H₁₀ + Cl₂ + 3 H₂O", "free_energy_at_25_C_kJ_per_mol": {"ωB97M-V": 30.2, "PBE0-D3(BJ)": 29.6, "r²SCAN-D4": 32.4, "LC-ωPBE-D3(BJ)": 27.9, "CCSD(T)": 33.2, "ωB97M-V in C-PCM": 37.1}, "energy_without_thermal_terms_by_ωB97M-V_kJ_per_mol": -25.7, "centre": "Si2", "centre's_charge": -0.01, "centre's_neighbours": [{"atoms": "Si2–Si4", "group": "SiH₃, which leaves", "length_ang": 2.345, "bond_order": 1.0, "charge": 0.41}, {"atoms": "Si2–Si1", "group": "SiH₃", "length_ang": 2.346, "bond_order": 1.0, "charge": 0.41, "angle_from_the_leaving_atom": 110}, {"atoms": "Si2–Si3", "group": "SiH₃", "length_ang": 2.346, "bond_order": 1.0, "charge": 0.4, "angle_from_the_leaving_atom": 110}, {"atoms": "Si2–H13", "group": "H", "length_ang": 1.487, "bond_order": 0.96, "charge": -0.1, "angle_from_the_leaving_atom": 109}]}, {"point": "saddle 1", "what": "Between the two ends of its descents, Si2–Cl5 forms, Si4–O7 forms, Si2–Si4 breaks, Cl5–Cl6 breaks and H20 moves from O7 to O9.", "unstable_mode_per_cm": "173i", "that_mode_mostly_changes": ["Si2–Cl5", "Si4–O7", "Cl5–Cl6", "Si2–Si4"], "free_energy_at_25_C_kJ_per_mol": {"ωB97M-V": 99.1, "PBE0-D3(BJ)": 77.7, "r²SCAN-D4": 66.3, "LC-ωPBE-D3(BJ)": 112.3, "CCSD(T)": 99.0, "ωB97M-V in C-PCM": 104.4}, "energy_without_thermal_terms_by_ωB97M-V_kJ_per_mol": 45.2, "centre": "Si2", "centre's_charge": -0.08, "centre's_neighbours": [{"atoms": "Si2–Si4", "group": "SiH₃, which leaves", "length_ang": 2.432, "bond_order": 0.82, "charge": 0.51}, {"atoms": "Si2–Si1", "group": "SiH₃", "length_ang": 2.366, "bond_order": 0.95, "charge": 0.44, "angle_from_the_leaving_atom": 100}, {"atoms": "Si2–Si3", "group": "SiH₃", "length_ang": 2.377, "bond_order": 0.93, "charge": 0.45, "angle_from_the_leaving_atom": 95}, {"atoms": "Si2–Cl5", "group": "Cl(Cl)", "length_ang": 2.789, "bond_order": 0.17, "charge": 0.01, "hydrogen_bonds_accepted": 0, "angle_from_the_leaving_atom": 162}, {"atoms": "Si2–H13", "group": "H", "length_ang": 1.485, "bond_order": 0.96, "charge": -0.09, "angle_from_the_leaving_atom": 109}], "other_changing_bonds": [{"atoms": "Si4–O7", "length_ang": 2.636, "bond_order": 0.09}, {"atoms": "Cl5–Cl6", "length_ang": 2.214, "bond_order": 0.76}]}, {"point": "the products' complex", "molecules": "Si₃H₇Cl + SiH₄O + Cl⁻ + H₃O⁺ + H₂O", "free_energy_at_25_C_kJ_per_mol": {"ωB97M-V": -351.0, "PBE0-D3(BJ)": -330.6, "r²SCAN-D4": -332.6, "LC-ωPBE-D3(BJ)": -351.0, "CCSD(T)": -336.2, "ωB97M-V in C-PCM": -340.5}, "energy_without_thermal_terms_by_ωB97M-V_kJ_per_mol": -423.9, "centre": "Si2", "centre's_charge": 0.4, "centre's_neighbours": [{"atoms": "Si2–Si4", "group": "SiH₃(O), which leaves", "length_ang": 4.388, "bond_order": 0, "charge": 1.02}, {"atoms": "Si2–Si1", "group": "SiH₃", "length_ang": 2.347, "bond_order": 0.98, "charge": 0.41}, {"atoms": "Si2–Si3", "group": "SiH₃", "length_ang": 2.347, "bond_order": 0.98, "charge": 0.41}, {"atoms": "Si2–Cl5", "group": "Cl", "length_ang": 2.162, "bond_order": 0.74, "charge": -0.43, "hydrogen_bonds_accepted": 0}, {"atoms": "Si2–H13", "group": "H", "length_ang": 1.477, "bond_order": 0.93, "charge": -0.12}]}], "barrier": {"at_25_C_kJ_per_mol": {"ωB97M-V": 99.1, "PBE0-D3(BJ)": 77.7, "r²SCAN-D4": 66.3, "LC-ωPBE-D3(BJ)": 112.3, "CCSD(T)": 99.0, "ωB97M-V in C-PCM": 104.4}, "range_over_the_methods_kJ_per_mol": 46.0, "that_range_as_percent_of_ωB97M-V's_barrier": 46, "by_ωB97M-V_it_runs": "from the separate reactants to saddle 1", "its_parts_by_ωB97M-V_kJ_per_mol": {"energy_in_a_vacuum": 45.4, "the_continuum": -0.2, "zero_point_energy": 4.0, "thermal_enthalpy": 2.6, "minus_T_times_entropy": 47.4}, "the_same_rise_by_the_structures'_B3LYP-D4_kJ_per_mol": 82.8}, "rates": [{"celsius": 25, "barrier_by_ωB97M-V_kJ_per_mol": 99.1, "log10_of_the_rate_per_second_with_1_mol_per_L_of_etchant": {"ωB97M-V": -4.6, "PBE0-D3(BJ)": -0.8, "r²SCAN-D4": 1.2, "LC-ωPBE-D3(BJ)": -6.9, "CCSD(T)": -4.6, "ωB97M-V in C-PCM": -5.5}, "log10_of_the_dilute_rate_constant_from_the_separate_reactants_by_ωB97M-V_L_per_mol_s": -4.6}, {"celsius": 80, "barrier_by_ωB97M-V_kJ_per_mol": 108.4, "log10_of_the_rate_per_second_with_1_mol_per_L_of_etchant": {"ωB97M-V": -3.2, "PBE0-D3(BJ)": 0.0, "r²SCAN-D4": 1.7, "LC-ωPBE-D3(BJ)": -5.1, "CCSD(T)": -3.2, "ωB97M-V in C-PCM": -3.9}}], "net_reaction": {"about": "That bond's reaction with the neutral reagent, between separate molecules in the continuum with no explicit water, each at 1 mol/L but for water, which is pure. The path's own products may differ from these, as by taking up water. Against eight measured equilibria, ωB97M-V's net reactions are 28 kJ/mol (109%) too favourable for the four in which HF replaces a borate's OH, and 6 (47%) off on average for the rest.", "smiles": "ClCl + [SiH3][SiH]([SiH3])[SiH3] >> [SiH3]Cl + [SiH3][SiH]([SiH3])Cl", "free_energy_at_25_C_kJ_per_mol": {"ωB97M-V": -348.5, "PBE0-D3(BJ)": -331.0, "r²SCAN-D4": -340.9, "LC-ωPBE-D3(BJ)": -343.5, "CCSD(T)": -345.4, "ωB97M-V in C-PCM": -345.9}, "energy_without_thermal_terms_by_ωB97M-V_kJ_per_mol": -348.6}, "starts_in_the_search": 7824, "series": ["Si–SiH₃, with H or SiH₃ on the centre, in which what changes is the number of SiH₃ groups on the centre", "SiH–SiH₃, with SiH₃ or GeH₃ on the centre, in which what changes is the number of GeH₃ groups on the centre", "MH with three M′H₃ groups, one of which leaves, in which what changes is the elements M and M′", "SiH–SiH₃, with SiH₃ or OSiH₃ on the centre, in which what changes is the number of OSiH₃ groups on the centre", "SiH(SiH₃)₂–SiH₃ with each etchant"], "structures_ang": {"the separate cluster": ["Si -0.854 -2.035 -0.219", "Si -0.554 0.232 0.304", "Si -0.176 1.452 -1.663", "Si 1.281 0.477 1.745", "H 0.366 -2.557 -0.890", "H -1.093 -2.835 1.012", "H -2.010 -2.222 -1.136", "H -1.780 0.748 0.977", "H 1.048 0.942 -2.337", "H 0.017 2.896 -1.365", "H -1.322 1.314 -2.602", "H 1.491 1.907 2.096", "H 1.077 -0.292 3.001", "H 2.510 -0.028 1.078"], "the reactants' complex": ["Si -1.902 -0.283 -1.860", "Si -1.051 -0.682 0.290", "Si -1.070 1.330 1.496", "Si -2.372 -2.276 1.392", "Cl 2.414 0.150 2.078", "Cl 1.631 -1.408 3.213", "O 1.802 -0.918 -2.402", "O 1.815 1.707 -1.559", "O 3.286 1.983 0.699", "H -1.171 0.831 -2.520", "H -1.788 -1.494 -2.715", "H -3.338 0.093 -1.770", "H 0.335 -1.206 0.170", "H -2.453 1.881 1.470", "H -0.162 2.333 0.882", "H -0.679 1.129 2.915", "H -2.398 -3.558 0.639", "H -3.767 -1.778 1.516", "H -1.846 -2.544 2.757", "H 2.647 -1.172 -2.805", "H 1.703 -1.513 -1.642", "H 1.793 0.764 -1.852", "H 0.887 1.949 -1.420", "H 2.958 2.778 1.148", "H 2.726 1.902 -0.119"], "saddle 1": ["Si -1.882 1.739 0.071", "Si 0.471 1.956 0.184", "Si 1.686 1.657 2.205", "Si 1.119 -0.185 -0.768", "Cl -0.485 3.895 1.946", "Cl -1.206 5.599 3.162", "O 1.881 -2.471 -1.838", "O -2.205 -2.334 -0.436", "O -0.385 -3.996 -1.684", "H -2.196 0.730 -0.976", "H -2.544 3.015 -0.289", "H -2.387 1.239 1.373", "H 1.008 3.039 -0.679", "H 2.685 0.584 1.949", "H 0.762 1.196 3.268", "H 2.406 2.883 2.624", "H 0.677 -1.142 0.267", "H 2.584 -0.041 -0.897", "H 0.367 -0.250 -2.038", "H 1.086 -3.060 -1.796", "H 2.529 -2.884 -1.246", "H -1.801 -2.001 0.382", "H -2.359 -1.536 -0.967", "H -0.751 -4.225 -2.552", "H -1.060 -3.407 -1.267"], "the products' complex": ["Si -2.556 -1.371 -0.667", "Si -1.692 0.329 0.701", "Si -1.443 -0.237 2.965", "Si 0.476 0.246 -3.114", "Cl -3.206 1.873 0.684", "Cl 0.517 -1.771 0.613", "O 2.840 1.509 -0.344", "O 1.408 -0.062 -1.763", "O 2.423 0.367 1.813", "H -3.891 -0.960 -1.187", "H -2.735 -2.615 0.122", "H -1.683 -1.654 -1.832", "H -0.534 1.053 0.136", "H -0.085 0.110 3.457", "H -1.687 -1.685 3.177", "H -2.433 0.522 3.779", "H -0.799 0.902 -2.737", "H 0.193 -1.015 -3.836", "H 1.293 1.155 -3.946", "H 3.783 1.440 -0.580", "H 2.307 0.923 -0.997", "H 1.081 -0.682 -1.054", "H 1.926 0.915 2.444", "H 1.800 -0.356 1.544", "H 2.695 1.062 0.623"]}, "run_times": ["search by a learned potential (OrbMol-v2) plus a model of solvation (25 atoms): 519 s on 32 vCPUs (Intel Xeon).", "convergence of saddles, with the descents to their ends, by B3LYP-D4 in C-PCM water, in PySCF (25 atoms): 969 s on 8 vCPUs (AMD EPYC).", "relaxation of the lowest candidates by B3LYP-D4 in C-PCM water, in PySCF, 2 runs (25 atoms): 391 to 643 s each on 8 vCPUs (Intel Xeon).", "vibrations by B3LYP-D4 in C-PCM water, in PySCF, 4 runs (14 to 25 atoms): 98 to 940 s each on 16 vCPUs (AMD EPYC).", "search by a learned potential (OrbMol-v2) plus a model of solvation, 3 runs (11 to 14 atoms): 27 to 191 s each on 16 vCPUs (AMD EPYC, Intel Xeon).", "relaxation of the lowest candidates by B3LYP-D4 in C-PCM water, in PySCF, 5 runs (2 to 14 atoms): 12 to 129 s each on 4 vCPUs (AMD EPYC, Intel Xeon).", "vibrations by B3LYP-D4 in C-PCM water, in PySCF, 4 runs (2 to 11 atoms): 7 to 206 s each on 4 vCPUs (AMD EPYC).", "search by a learned potential (OrbMol-v2) plus a model of solvation, 2 runs (2 to 5 atoms): 12 to 16 s each on 4 vCPUs (AMD EPYC).", "def2-TZVPD single points in PySCF, in four functionals in SMD water, and in ωB97M-V also in C-PCM and a vacuum, 8 runs (2 to 25 atoms): 25 to 718 s each on 4 vCPUs (AMD EPYC)."]}